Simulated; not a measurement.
{"series": "Loss of Br from MBr2 as a radical, in the gas", "what_changes": "the central atom, M", "about": "These values are gathered from the members' own records, and the series may have further members that aren't given here. A pair of members is compared in the methods that have both. The methods disagree on it if two put it in opposite orders, each by more than any stated margin, and it's otherwise too close to tell if one is within that margin. Signs are counted likewise. A percentage is null where the mean size is within the margin. Agreement between methods doesn't show that they're right.", "quantities": [{"quantity": "the reaction's enthalpy at 298 K, in kJ/mol", "methods_and_checks": [{"for": ["BeBr2", "MgBr2", "CaBr2", "SrBr2", "ZnBr2", "CdBr2", "BBr2", "AlBr2", "GaBr2", "InBr2", "CBr2", "SiBr2", "GeBr2", "SnBr2", "PbBr2", "NBr2", "PBr2", "AsBr2", "SbBr2", "BiBr2", "SBr2", "SeBr2", "TeBr2"], "about": "Single points, in Gaussian bases, on PBE0-D3(BJ) structures, with shared vibrational and spin–orbit terms. CCSD(T) is in a triple-zeta basis, with MP2's correction to quadruple zeta. A member may never have been made. The check that follows covers only the members that are marked as within it. On 36 measured main-group bond enthalpies (nearly all to H, halogens or alkyls, and none of them to Ga or In), ωB97M-V is off by a mean of 10 kJ/mol (3.1%), and passes the marks that were set beforehand."}, {"for": ["YBr2", "LaBr2", "TiBr2", "ZrBr2", "HfBr2", "VBr2", "NbBr2", "TaBr2", "CrBr2", "MoBr2", "WBr2", "MnBr2", "ReBr2", "FeBr2", "RuBr2", "CoBr2", "RhBr2", "IrBr2", "NiBr2", "PdBr2", "PtBr2", "CuBr2"], "about": "Single points, in Gaussian bases, on PBE0-D3(BJ) structures, with shared vibrational and spin–orbit terms. CCSD(T) is in a triple-zeta basis, with MP2's correction to quadruple zeta. A member may never have been made. The check that follows covers only the members that are marked as within it. On 30 measured transition metals' bond enthalpies (nearly all to F, Cl or methyl, and none of them to Zr or Hf), ωB97M-V is off by a mean of 18 kJ/mol (4.8%), and passes the marks that were set beforehand."}], "members": [{"member": "BeBr2", "ωB97M-V": 471.0, "PBE0-D3(BJ)": 458.1, "r²SCAN-D4": 459.3, "ωB97M(2)": 463.0, "CCSD(T)": 468.2}, {"member": "MgBr2", "ωB97M-V": 396.4, "PBE0-D3(BJ)": 387.7, "r²SCAN-D4": 395.3, "ωB97M(2)": 388.9, "CCSD(T)": 397.0}, {"member": "CaBr2", "ωB97M-V": 425.7, "PBE0-D3(BJ)": 418.8, "r²SCAN-D4": 431.4, "ωB97M(2)": 415.2, "CCSD(T)": 422.3}, {"member": "SrBr2", "ωB97M-V": 417.8, "PBE0-D3(BJ)": 410.5, "r²SCAN-D4": 421.8, "ωB97M(2)": 409.0, "CCSD(T)": 414.4}, {"member": "YBr2", "ωB97M-V": 403.7, "PBE0-D3(BJ)": 431.7, "r²SCAN-D4": 438.5, "ωB97M(2)": 418.8, "CCSD(T)": 404.5}, {"member": "LaBr2", "note": "In ωB97M-V, LaBr is a mixture of spins (⟨S²⟩ is 0.40, against 0.00 for a pure singlet), and its energy isn't corrected for that. The methods disagree on the spin of LaBr: the triplet is lower in PBE0-D3(BJ) and r²SCAN-D4. Every value is for the singlet.", "ωB97M-V": 435.0, "PBE0-D3(BJ)": 445.7, "r²SCAN-D4": 449.4, "ωB97M(2)": 442.4, "CCSD(T)": 427.5}, {"member": "TiBr2", "note": "It's within the check.", "ωB97M-V": 411.4, "PBE0-D3(BJ)": 413.5, "r²SCAN-D4": 417.8, "ωB97M(2)": 430.9, "CCSD(T)": 436.2}, {"member": "ZrBr2", "note": "In ωB97M-V the broken-symmetry singlet (a mixture of spins, with ⟨S²⟩ = 0.87 in ωB97M-V) of ZrBr2 is only 9 kJ/mol higher, which is too little to be sure of its spin. ZrBr has a degenerate ground state, whose spin–orbit lowering (about 7 kJ/mol to first order) is treated only roughly, and may be missed in part or wholly. Every method shares that error. In ωB97M-V the broken-symmetry doublet (a mixture of spins, with ⟨S²⟩ = 1.06 in ωB97M-V) of ZrBr is only 6 kJ/mol higher, which is too little to be sure of its spin.", "ωB97M-V": 445.9, "PBE0-D3(BJ)": 446.2, "r²SCAN-D4": 448.3, "ωB97M(2)": 463.6, "CCSD(T)": 465.6}, {"member": "HfBr2", "note": "In ωB97M-V, HfBr2 is a mixture of spins (⟨S²⟩ is 0.24, against 0.00 for a pure singlet), and its energy isn't corrected for that. HfBr has a degenerate ground state, whose spin–orbit lowering (about 18 kJ/mol to first order) is treated only roughly, and may be missed in part or wholly. Every method shares that error. Its own record has more doubts.", "ωB97M-V": 444.1, "PBE0-D3(BJ)": 454.3, "r²SCAN-D4": 466.7, "ωB97M(2)": 458.8, "CCSD(T)": 455.5}, {"member": "VBr2", "note": "It's within the check. ωB97M-V's reaction energy is 33 kJ/mol below CCSD(T)'s 433 (both electronic), so the main value is unsure. The DFT code warned of VBr2 in CCSD(T) (reference not lowest), so that method's value is less sure. CCSD(T) is unsure for VBr, whose T1 diagnostic is 0.050.", "ωB97M-V": 382.5, "PBE0-D3(BJ)": 389.8, "r²SCAN-D4": 395.9, "ωB97M(2)": 405.6, "CCSD(T)": 415.0}, {"member": "NbBr2", "ωB97M-V": 412.2, "PBE0-D3(BJ)": 417.6, "r²SCAN-D4": 421.8, "ωB97M(2)": 437.2, "CCSD(T)": 436.6}, {"member": "TaBr2", "note": "It's within the check. In ωB97M-V the broken-symmetry doublet (a mixture of spins, with ⟨S²⟩ = 1.15 in ωB97M-V) of TaBr2 is only 3 kJ/mol higher, which is too little to be sure of its spin. TaBr has a degenerate ground state, whose spin–orbit lowering (about 33 kJ/mol to first order) is treated only roughly, and may be missed in part or wholly. Every method shares that error. The methods disagree on the spin of TaBr: the quintet is lower in PBE0-D3(BJ) and r²SCAN-D4. Every value is for the triplet.", "ωB97M-V": 432.5, "PBE0-D3(BJ)": 468.5, "r²SCAN-D4": 467.0, "ωB97M(2)": 468.6, "CCSD(T)": 453.3}, {"member": "CrBr2", "note": "It's within the check. The DFT code warned of CrBr in CCSD(T) (reference not lowest), so that method's value is less sure.", "ωB97M-V": 296.3, "PBE0-D3(BJ)": 301.8, "r²SCAN-D4": 311.6, "ωB97M(2)": 319.8, "CCSD(T)": 318.3}, {"member": "MoBr2", "note": "It's within the check.", "ωB97M-V": 311.4, "PBE0-D3(BJ)": 318.0, "r²SCAN-D4": 325.0, "ωB97M(2)": 326.8, "CCSD(T)": 320.3}, {"member": "WBr2", "note": "It's within the check. In ωB97M-V the triplet of WBr2 is only 19 kJ/mol higher, which is too little to be sure of its spin.", "ωB97M-V": 368.1, "PBE0-D3(BJ)": 372.9, "r²SCAN-D4": 378.2, "ωB97M(2)": 383.7, "CCSD(T)": 376.0}, {"member": "MnBr2", "note": "It's within the check.", "ωB97M-V": 380.5, "PBE0-D3(BJ)": 377.7, "r²SCAN-D4": 380.8, "ωB97M(2)": 378.0, "CCSD(T)": 377.9}, {"member": "ReBr2", "note": "It's within the check. The methods disagree on the spin of ReBr: the septet is lower in PBE0-D3(BJ) and r²SCAN-D4 and ωB97M(2). Every value is for the quintet. Its own record has more doubts.", "ωB97M-V": 378.4, "PBE0-D3(BJ)": 421.4, "r²SCAN-D4": 435.1, "ωB97M(2)": 405.3, "CCSD(T)": 399.9}, {"member": "FeBr2", "note": "It's within the check. ωB97M-V's reaction energy is 50 kJ/mol below CCSD(T)'s 449 (both electronic), so the main value is unsure. The methods disagree on the spin of FeBr: the sextet is lower in PBE0-D3(BJ) and r²SCAN-D4. Every value is for the quartet. CCSD(T) is unsure for FeBr, whose T1 diagnostic is 0.105.", "ωB97M-V": 381.6, "PBE0-D3(BJ)": 407.5, "r²SCAN-D4": 408.9, "ωB97M(2)": 395.2, "CCSD(T)": 431.7}, {"member": "RuBr2", "note": "ωB97M-V's reaction energy is 29 kJ/mol below CCSD(T)'s 361 (both electronic), so the main value is unsure. RuBr2 has a degenerate ground state, whose spin–orbit lowering (about 12 kJ/mol to first order) is treated only roughly, and may be missed in part or wholly. Every method shares that error. RuBr has a degenerate ground state, whose spin–orbit lowering (about 18 kJ/mol to first order) is treated only roughly, and may be missed in part or wholly. Every method shares that error. The DFT code warned of RuBr in CCSD(T) (reference not lowest), so that method's value is less sure.", "ωB97M-V": 312.9, "PBE0-D3(BJ)": 341.4, "r²SCAN-D4": 362.0, "ωB97M(2)": 337.9, "CCSD(T)": 342.4}, {"member": "CoBr2", "note": "It's within the check. ωB97M-V's reaction energy is 32 kJ/mol below CCSD(T)'s 391 (both electronic), so the main value is unsure. CCSD(T) is unsure for CoBr, whose T1 diagnostic is 0.050.", "ωB97M-V": 337.9, "PBE0-D3(BJ)": 356.5, "r²SCAN-D4": 366.4, "ωB97M(2)": 344.9, "CCSD(T)": 370.0}, {"member": "RhBr2", "note": "RhBr has a degenerate ground state, whose spin–orbit lowering (about 14 kJ/mol to first order) is treated only roughly, and may be missed in part or wholly. Every method shares that error. The DFT code warned of RhBr2 in CCSD(T) (reference not lowest), so that method's value is less sure. Its own record has more doubts.", "ωB97M-V": 231.5, "PBE0-D3(BJ)": 258.5, "r²SCAN-D4": 283.8, "ωB97M(2)": 253.6, "CCSD(T)": 251.4}, {"member": "IrBr2", "note": "IrBr2 has a degenerate ground state, whose spin–orbit lowering (about 44 kJ/mol to first order) is treated only roughly, and may be missed in part or wholly. Every method shares that error. IrBr has a degenerate ground state, whose spin–orbit lowering (about 64 kJ/mol to first order) is treated only roughly, and may be missed in part or wholly. Every method shares that error.", "ωB97M-V": 324.8, "PBE0-D3(BJ)": 345.3, "r²SCAN-D4": 361.0, "ωB97M(2)": 341.2, "CCSD(T)": 336.6}, {"member": "NiBr2", "note": "It's within the check. ωB97M-V's reaction energy is 26 kJ/mol below CCSD(T)'s 338 (both electronic), so the main value is unsure. The DFT code warned of NiBr2 in CCSD(T) (reference not lowest), so that method's value is less sure.", "ωB97M-V": 286.6, "PBE0-D3(BJ)": 311.7, "r²SCAN-D4": 353.0, "ωB97M(2)": 289.6, "CCSD(T)": 313.0}, {"member": "PdBr2", "note": "ωB97M-V's reaction energy is 36 kJ/mol below CCSD(T)'s 209 (both electronic), so the main value is unsure. The methods disagree on the spin of PdBr2: the triplet is lower in r²SCAN-D4. Every value is for the singlet.", "ωB97M-V": 155.0, "PBE0-D3(BJ)": 182.3, "r²SCAN-D4": 213.9, "ωB97M(2)": 183.7, "CCSD(T)": 190.7}, {"member": "PtBr2", "note": "PtBr2 has a degenerate ground state, whose spin–orbit lowering (about 11 kJ/mol to first order) is treated only roughly, and may be missed in part or wholly. Every method shares that error. PtBr has a degenerate ground state, whose spin–orbit lowering (about 24 kJ/mol to first order) is treated only roughly, and may be missed in part or wholly. Every method shares that error. The DFT code warned of PtBr2 in CCSD(T) (reference not lowest), so that method's value is less sure. The DFT code warned of PtBr in CCSD(T) (reference not lowest), so that method's value is less sure. Its own record has more doubts.", "ωB97M-V": 264.6, "PBE0-D3(BJ)": 298.8, "r²SCAN-D4": 328.6, "ωB97M(2)": 289.4, "CCSD(T)": 283.3}, {"member": "CuBr2", "note": "It's within the check. CCSD(T) is unsure for CuBr2, whose T1 diagnostic is 0.044. The DFT code warned of CuBr2 in CCSD(T) (reference not lowest), so that method's value is less sure.", "ωB97M-V": 188.5, "PBE0-D3(BJ)": 221.3, "r²SCAN-D4": 266.0, "ωB97M(2)": 197.0, "CCSD(T)": 195.6}, {"member": "ZnBr2", "note": "It's within the check.", "ωB97M-V": 365.8, "PBE0-D3(BJ)": 366.6, "r²SCAN-D4": 371.0, "ωB97M(2)": 376.5, "CCSD(T)": 381.4}, {"member": "CdBr2", "note": "It's within the check.", "ωB97M-V": 332.4, "PBE0-D3(BJ)": 329.6, "r²SCAN-D4": 331.0, "ωB97M(2)": 335.3, "CCSD(T)": 331.1}, {"member": "BBr2", "ωB97M-V": 254.4, "PBE0-D3(BJ)": 300.1, "r²SCAN-D4": 311.9, "ωB97M(2)": 271.0, "CCSD(T)": 257.7}, {"member": "AlBr2", "ωB97M-V": 207.6, "PBE0-D3(BJ)": 243.0, "r²SCAN-D4": 263.4, "ωB97M(2)": 220.9, "CCSD(T)": 224.7}, {"member": "GaBr2", "ωB97M-V": 137.1, "PBE0-D3(BJ)": 160.0, "r²SCAN-D4": 172.3, "ωB97M(2)": 146.0, "CCSD(T)": 136.8}, {"member": "InBr2", "ωB97M-V": 135.4, "PBE0-D3(BJ)": 150.9, "r²SCAN-D4": 162.0, "ωB97M(2)": 138.8, "CCSD(T)": 128.1}, {"member": "CBr2", "note": "It's within the check. The DFT code warned of CBr2 in r²SCAN-D4 (unstable start), so that method's value is less sure.", "ωB97M-V": 254.2, "PBE0-D3(BJ)": 265.5, "r²SCAN-D4": 268.7, "ωB97M(2)": 261.9, "CCSD(T)": 258.2}, {"member": "SiBr2", "note": "It's within the check.", "ωB97M-V": 359.3, "PBE0-D3(BJ)": 358.7, "r²SCAN-D4": 361.6, "ωB97M(2)": 363.2, "CCSD(T)": 354.9}, {"member": "GeBr2", "note": "It's within the check.", "ωB97M-V": 321.2, "PBE0-D3(BJ)": 334.6, "r²SCAN-D4": 339.1, "ωB97M(2)": 332.6, "CCSD(T)": 327.3}, {"member": "SnBr2", "note": "It's within the check. SnBr has a degenerate ground state, whose spin–orbit lowering (about 14 kJ/mol to first order) is treated only roughly, and may be missed in part or wholly. Every method shares that error.", "ωB97M-V": 310.7, "PBE0-D3(BJ)": 323.6, "r²SCAN-D4": 328.3, "ωB97M(2)": 322.3, "CCSD(T)": 318.3}, {"member": "PbBr2", "note": "It's within the check. PbBr has a degenerate ground state, whose spin–orbit lowering (about 41 kJ/mol to first order) is treated only roughly, and may be missed in part or wholly. Every method shares that error.", "ωB97M-V": 263.6, "PBE0-D3(BJ)": 278.9, "r²SCAN-D4": 284.0, "ωB97M(2)": 275.1, "CCSD(T)": 273.2}, {"member": "NBr2", "ωB97M-V": 144.9, "PBE0-D3(BJ)": 157.7, "r²SCAN-D4": 159.5, "ωB97M(2)": 152.0, "CCSD(T)": 149.4}, {"member": "PBr2", "note": "It's within the check.", "ωB97M-V": 258.1, "PBE0-D3(BJ)": 267.5, "r²SCAN-D4": 268.9, "ωB97M(2)": 258.5, "CCSD(T)": 251.9}, {"member": "AsBr2", "note": "It's within the check.", "ωB97M-V": 242.3, "PBE0-D3(BJ)": 258.4, "r²SCAN-D4": 261.3, "ωB97M(2)": 250.7, "CCSD(T)": 242.4}, {"member": "SbBr2", "note": "It's within the check.", "ωB97M-V": 251.3, "PBE0-D3(BJ)": 265.5, "r²SCAN-D4": 267.5, "ωB97M(2)": 259.7, "CCSD(T)": 252.2}, {"member": "BiBr2", "note": "BiBr has a degenerate ground state, whose spin–orbit lowering (about 33 kJ/mol to first order) is treated only roughly, and may be missed in part or wholly. Every method shares that error.", "ωB97M-V": 201.6, "PBE0-D3(BJ)": 216.6, "r²SCAN-D4": 218.6, "ωB97M(2)": 210.0, "CCSD(T)": 204.1}, {"member": "SBr2", "ωB97M-V": 196.9, "PBE0-D3(BJ)": 205.1, "r²SCAN-D4": 204.4, "ωB97M(2)": 201.6, "CCSD(T)": 196.6}, {"member": "SeBr2", "note": "It's within the check.", "ωB97M-V": 184.1, "PBE0-D3(BJ)": 200.1, "r²SCAN-D4": 200.3, "ωB97M(2)": 195.0, "CCSD(T)": 190.0}, {"member": "TeBr2", "note": "It's within the check. TeBr has a degenerate ground state, whose spin–orbit lowering (about 23 kJ/mol to first order) is treated only roughly, and may be missed in part or wholly. Every method shares that error.", "ωB97M-V": 187.7, "PBE0-D3(BJ)": 204.4, "r²SCAN-D4": 203.7, "ωB97M(2)": 199.8, "CCSD(T)": 195.4}], "agreement": {"margin": 4.0, "all methods": {"on_each_member's_sign": {"agree": 45, "disagree": 0}, "on_each_pair's_order": {"agree": 889, "disagree": 56, "too_close_to_tell": 45}}, "PBE0-D3(BJ) against ωB97M-V": {"on_each_member's_sign": {"agree": 45, "disagree": 0}, "on_each_pair's_order": {"agree": 930, "disagree": 21, "too_close_to_tell": 39}, "mean_difference": 14.2, "mean_absolute_difference_as_percent_of_the_mean_size": 5.2, "mean_absolute_difference_in_changes_between_members_as_percent_of_their_mean_size": 14.3}, "r²SCAN-D4 against ωB97M-V": {"on_each_member's_sign": {"agree": 45, "disagree": 0}, "on_each_pair's_order": {"agree": 907, "disagree": 36, "too_close_to_tell": 47}, "mean_difference": 23.6, "mean_absolute_difference_as_percent_of_the_mean_size": 7.8, "mean_absolute_difference_in_changes_between_members_as_percent_of_their_mean_size": 21.0}, "ωB97M(2) against ωB97M-V": {"on_each_member's_sign": {"agree": 45, "disagree": 0}, "on_each_pair's_order": {"agree": 938, "disagree": 14, "too_close_to_tell": 38}, "mean_difference": 11.4, "mean_absolute_difference_as_percent_of_the_mean_size": 4.2, "mean_absolute_difference_in_changes_between_members_as_percent_of_their_mean_size": 10.4}, "CCSD(T) against ωB97M-V": {"on_each_member's_sign": {"agree": 45, "disagree": 0}, "on_each_pair's_order": {"agree": 934, "disagree": 19, "too_close_to_tell": 37}, "mean_difference": 10.5, "mean_absolute_difference_as_percent_of_the_mean_size": 4.0, "mean_absolute_difference_in_changes_between_members_as_percent_of_their_mean_size": 13.3}}}, {"quantity": "the length of the bond that breaks, in Å", "methods_and_checks": ["Relaxed in PBE0-D3(BJ), in the DFT code. On 33 measured gas-phase bond lengths, PBE0-D3(BJ) is off by a mean of 0.009 Å (0.5%), and passes the marks that were set beforehand."], "members": [{"member": "BeBr2", "PBE0-D3(BJ)": 1.945}, {"member": "MgBr2", "PBE0-D3(BJ)": 2.314}, {"member": "CaBr2", "PBE0-D3(BJ)": 2.6}, {"member": "SrBr2", "PBE0-D3(BJ)": 2.753}, {"member": "YBr2", "PBE0-D3(BJ)": 2.569}, {"member": "LaBr2", "PBE0-D3(BJ)": 2.7}, {"member": "TiBr2", "PBE0-D3(BJ)": 2.381}, {"member": "ZrBr2", "PBE0-D3(BJ)": 2.495}, {"member": "HfBr2", "PBE0-D3(BJ)": 2.46}, {"member": "VBr2", "PBE0-D3(BJ)": 2.338}, {"member": "NbBr2", "PBE0-D3(BJ)": 2.436}, {"member": "TaBr2", "PBE0-D3(BJ)": 2.422}, {"member": "CrBr2", "PBE0-D3(BJ)": 2.314}, {"member": "MoBr2", "PBE0-D3(BJ)": 2.406}, {"member": "WBr2", "PBE0-D3(BJ)": 2.399}, {"member": "MnBr2", "PBE0-D3(BJ)": 2.317}, {"member": "ReBr2", "PBE0-D3(BJ)": 2.416}, {"member": "FeBr2", "PBE0-D3(BJ)": 2.271}, {"member": "RuBr2", "PBE0-D3(BJ)": 2.371}, {"member": "CoBr2", "PBE0-D3(BJ)": 2.216}, {"member": "RhBr2", "PBE0-D3(BJ)": 2.334}, {"member": "IrBr2", "PBE0-D3(BJ)": 2.308}, {"member": "NiBr2", "PBE0-D3(BJ)": 2.19}, {"member": "PdBr2", "PBE0-D3(BJ)": 2.295}, {"member": "PtBr2", "PBE0-D3(BJ)": 2.276}, {"member": "CuBr2", "PBE0-D3(BJ)": 2.177}, {"member": "ZnBr2", "PBE0-D3(BJ)": 2.203}, {"member": "CdBr2", "PBE0-D3(BJ)": 2.394}, {"member": "BBr2", "PBE0-D3(BJ)": 1.876}, {"member": "AlBr2", "PBE0-D3(BJ)": 2.262}, {"member": "GaBr2", "PBE0-D3(BJ)": 2.308}, {"member": "InBr2", "PBE0-D3(BJ)": 2.501}, {"member": "CBr2", "PBE0-D3(BJ)": 1.875}, {"member": "SiBr2", "PBE0-D3(BJ)": 2.246}, {"member": "GeBr2", "PBE0-D3(BJ)": 2.337}, {"member": "SnBr2", "PBE0-D3(BJ)": 2.515}, {"member": "PbBr2", "PBE0-D3(BJ)": 2.598}, {"member": "NBr2", "PBE0-D3(BJ)": 1.841}, {"member": "PBr2", "PBE0-D3(BJ)": 2.199}, {"member": "AsBr2", "PBE0-D3(BJ)": 2.313}, {"member": "SbBr2", "PBE0-D3(BJ)": 2.49}, {"member": "BiBr2", "PBE0-D3(BJ)": 2.575}, {"member": "SBr2", "PBE0-D3(BJ)": 2.171}, {"member": "SeBr2", "PBE0-D3(BJ)": 2.3}, {"member": "TeBr2", "PBE0-D3(BJ)": 2.474}]}]}